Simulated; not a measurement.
{"formula": "ErPt3", "space_group": "Pm-3m", "property": "relaxed structure and ground state", "method": {"name": "r²SCAN+D4", "program": "our DFT code", "in_general": "The crystal is relaxed with density functional theory in our DFT code, a plane-wave PAW code, using r²SCAN+D4, with spin. That is r²SCAN, a meta-GGA functional, with the D4 correction for dispersion forces. DFT starts from a learned potential's guess (PET-MAD or PET-OMat) where that lies near the starting structure, and from the starting structure too where the guess goes far. A few collinear magnetic orders are tried wherever a moment survives, and the relaxation keeps the starting symmetry unless such an order lowers it. All this is at 0 K, for perfectly ordered crystals, without zero-point energy, spin–orbit coupling or a Hubbard U. D4 adds an attraction between pairs of atoms, whose strength goes by their elements, their numbers of neighbours and their estimated charges, and a term for triples. For many elements the pairs' strength can change abruptly with the number of neighbours, which put steps of up to 40 meV per atom in the energies of their measured crystals as we scaled the cells. Such steps turned up with Be, Na, Mg, K, Ca, Cr, Mn, Fe, Co, Ni, Rb, Sr, Tc, Ru, Pd, In, Sn, Cs, Ba, Eu, Re, Os, Tl and Pb, though seldom with some of them. Smaller ones, of up to about 7 meV per atom, also turned up with some of the other elements, most often Mo and W.", "caveats": ["Holding 4f in the core leaves false steps in formation energy. Beyond La's own error against measurement, our sesquioxides in plain r²SCAN are bound too weakly by 0.4 eV for each Pr, 0.25 for Nd and 0.1 for Sm, and too strongly by up to 0.1 for Tb to Er and 0.2 for Tm.", "The steps are smaller in alloys. The energy above competing phases mostly cancels these steps. A frozen 4f shell overstates the lanthanides' contraction. In our r²SCAN tests against measured cells, insulators' volumes were typically 2% too large with Pr or Nd and 1 to 2% too small with Dy to Tm, against 0.5% too large with Y, La or Lu.", "Our PAW files hold the 4f electrons of Er in the core, as those of a trivalent ion, so its 4f moments and levels are left out unless a method treats that shell by name."]}, "notes": ["Er is calculated as trivalent, with its 4f electrons held in the core, so their moment and levels are left out. Its PAW file is pslibrary's, regenerated by Quantum ESPRESSO 7.5's atomic code with an added f projector that was set by agreement with VASP.", "Holding 4f in the core leaves false steps in formation energy. Beyond La's own error against measurement, our sesquioxides in plain r²SCAN are bound too weakly by 0.4 eV for each Pr, 0.25 for Nd and 0.1 for Sm, and too strongly by up to 0.1 for Tb to Er and 0.2 for Tm. Gd's and Lu's, with 4f in the valence, are 0.15 and 0.2 too weak on that scale. The steps are smaller in alloys. The energy above competing phases mostly cancels these steps. A frozen 4f shell overstates the lanthanides' contraction. In our r²SCAN tests against measured cells, insulators' volumes were typically 2% too large with Pr or Nd and 1 to 2% too small with Dy to Tm, against 0.5% too large with Y, La or Lu."], "structure": {"cell": {"a": 4.055}, "sites": [["Er", "1a", 0, 0, 0], ["Pt", "3c", 0, 0.5, 0.5]], "relaxed_in": "r²SCAN+D4", "starting_structure": "a measured one from the Crystallography Open Database", "before_relaxation": {"space_group": "Pm-3m", "cell": {"a": 4.052}, "sites": [["Er", "1a", 0, 0, 0], ["Pt", "3c", 0, 0.5, 0.5]]}}, "values": {"volume_Å3_per_atom": 16.67, "density_g_per_cm3": 18.74, "band_gap_eV": 0.0, "magnetic_order_without_4f_moments": "none"}, "measured": ["Measured at an unlisted temperature: a = 4.052 Å (Erdmann and Keller, Journal of Solid State Chemistry 7, 40, 1973; COD 1524324). The relaxed volume is 0.2% larger."], "notes_on_the_results": {"notes": ["Relaxed ErPt₃: space group Pm-3m, 4 atoms in the primitive cell, 16.67 Å³ per atom, 18.74 g/cm³", "Neighbours: Er has 12 Pt at 2.87 Å [cuboctahedron]. Pt has 4 Er at 2.87 Å and 8 Pt at 2.87 Å [cuboctahedron].", "Formation energy: −1.155 eV per atom, from hcp Er (space group P6_3/mmc) and fcc Pt (space group Fm-3m).", "Magnetism: no moments. No lower state came from starting with parallel spins. Er's 4f moment is left out, since its 4f electrons are held in the core.", "Band gap (r²SCAN+D4): none, so it is a metal. The density of states at the Fermi level, averaged over about 0.1 eV, is 0.71 per eV per atom."]}, "run_times": {"this_calculation": ["The learned potential PET-OMat, first guess at the structure, which DFT may not use (4 atoms): 12 s on 4 vCPUs (Intel Xeon).", "Our DFT code, r²SCAN+D4 single point, 4 runs (4 atoms): from 3 s (128 k-points, spin-polarised) to 5 s (500 k-points, light settings) on 4 vCPUs (AMD EPYC), summing to 14 s.", "Our DFT code, r²SCAN+D4 relaxation, 2 runs (4 atoms): 4 s (9×9×9 k-mesh, 4 steps) and 16 s (3,456 k-points, 6 steps) on 4 vCPUs (AMD EPYC).", "Our DFT code, r²SCAN+D4 single point with band energies (4 atoms, 686 k-points, bands at 140 k-points): 5 s on 4 vCPUs (AMD EPYC).", "Together these used 3.4 vCPU-minutes."]}}